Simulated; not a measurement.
{"formula": "Pd7AuSe2", "space_group": "I4/mmm", "property": "plasma frequency and Fermi velocity", "method": {"name": "r²SCAN", "program": "The DFT code and BoltzTraP2 26.3.1", "known_error": "In our tests on 28 metals, its plasma frequencies missed the measured ones by 13% in the median and were mostly too high, most of all in the magnets Fe and FeSn, at 1.7 and 2.6 times the measured."}, "notes": ["BoltzTraP2 interpolated the bands from 302 irreducible k-points. The sums over the Fermi surface are at 300 K, without spin–orbit coupling. The plasma frequency is Drude's, unscreened. All electrons are taken to have one mean free path λ, which isn't calculated. Correlations that make electrons heavier are left out."], "structure": {"cell": {"a": 4.028, "c": 20.653}, "sites": [["Pd", "2a", 0, 0, 0], ["Pd", "4d", 0, 0.5, 0.25], ["Pd", "8g", 0, 0.5, 0.0965], ["Au", "2b", 0, 0, 0.5], ["Se", "4e", 0, 0, 0.1696]], "relaxed_in": "r²SCAN", "starting_structure": "a calculated one from the Alexandria database"}, "values": {"plasma_frequency_eV": 4.11, "rms_fermi_velocity_1e5_m_per_s": 3.75, "resistivity_times_mean_free_path_1e-16_ohm_m2": 13.1, "lowest_plasma_frequency_eV": 3.69, "highest_plasma_frequency_eV": 4.84, "resistivity_times_mean_free_path_along_best_axis_1e-16_ohm_m2": 11.5, "resistivity_times_mean_free_path_along_worst_axis_1e-16_ohm_m2": 14.0}, "ground_state": {"method": "r²SCAN", "program": "dft", "energy_above_hull_meV_per_atom": 67, "magnetic_order": "none"}, "notes_on_the_results": {"notes": ["The plasma frequency is 3.69 eV in the ab plane and 4.84 along c, with a root mean square of 4.11. On their own k-mesh, these sums have 0.77 states per eV and atom at the Fermi level.", "The resistivity times λ is 14.0 × 10⁻¹⁶ Ω m² in the ab plane and 11.5 along c, with a harmonic mean of 13.1."]}, "run_times": {"this_property": ["r²SCAN single point with band energies (10 atoms, 256 k-points, bands at 60 k-points): 12 s on 4 vCPUs (AMD EPYC).", "r²SCAN single point with band energies, 4 runs (10 atoms, 256 k-points): from 13 s (bands at 157 k-points) to 51 s (bands at 320 k-points) on 16 vCPUs, summing to 1.7 min.", "BoltzTraP2, band interpolation and Boltzmann transport, 3 runs (10 atoms, 7 bands): from 6 s (60 irreducible k-points) to 6 s (302 irreducible k-points) on 4 vCPUs (AMD EPYC), summing to 18 s.", "Together these used 29 vCPU-minutes."]}}